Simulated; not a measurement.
{"material": "amorphous SiO₂/largely crystalline HfO₂ with an oxide layer of 75% Ho and 25% U", "family": "dipole layers between amorphous silica and largely crystalline hafnia", "design": {"dopant": "U", "codopant": "Ho", "share": 75}, "added_cations_1e14_per_cm2": {"Ho": 5.44, "U": 1.81}, "method": "Learned potentials made this structure. NEP89 quenched the two films, and PET-MAD relaxed them, and then, with every mass set to 25 u, melted the middle of the stack at 5000 K, held it at 3200 K for 4.5 ps, cooled it to 1400 K in 9 ps and then to 100 K, and relaxed it. r²SCAN in our DFT code at 500 eV (PAW, Γ point, dipole correction) then relaxed it for up to 12 steps, towards 0.12 eV/Å. Atoms tagged 0 stayed where the potentials put them, and those tagged 2 moved as one body. The undoped stacks' and crystalline oxides' values were calculated beforehand in our DFT code, with the same PAW files. A threshold shift is the vacuum step of a blank, which is the same stack with a layer of HfO₂, less this stack's. The learned potential is poor for open 4f shells, so it melted Y in place of Ho, and only the DFT relaxation tells the two apart. There Ho is trivalent, with its 4f electrons held in the core, so their levels are left out of the gap.", "check_against_measurements": "This method missed its check: for six elements, differences between mean shifts were 0.32 V off, where 0.25 was allowed and predicting no change gives 0.44. That supports a large change's direction, and not its size. The other quantities are unchecked. No measured shift was compared for Ho. No measured shift was compared for U.", "limits": "There is no silicon channel, gate metal or fixed charge, and the layer was put at the interface by hand. The potentials have no explicit long-range electrostatics. PET-MAD's energies favour large dipoles more than r²SCAN's do, so it probably exaggerates differences between layers. The slab's free faces can set its gap. The melt's height is fixed by an assumed volume for each oxide, which the added thickness mostly repeats.", "note": "This is one small glass. Its step scatters from glass to glass by 0.6 to 1.2 V, depending on the layer, so only the mean of many is a prediction. A state's shares are as our DFT code divides it among the atoms, and another division would give other shares.", "caution": "Some of these results are doubtful; see the notes after them.", "zero_of_the_shifts": "The blank only adds HfO₂ to HfO₂, which should shift nothing, yet its vacuum step lies 0.26 ± 0.05 V from that of the stack with no layer, for an unknown cause. So the zero of these shifts is unsure by about that much, and those from the blank were mostly more negative than the measured ones. This layer's mean shift is negative from the blank and positive from the stack with no layer, so the calculation doesn't show which way it moves a threshold.", "threshold_shift_of_all_cells_V": {"mean": -0.225, "standard_error": 0.073, "cells": 126, "mean_from_the_stack_with_no_layer": 0.042}, "r2SCAN": {"vacuum_step_hafnia_less_silica_eV": -0.121, "slab_gap_eV": 0.649, "highest_filled_state_shares": {"O": 0.96, "Si": 0.0, "Hf": 0.04, "Ho": 0.0, "U": 0.0}, "lowest_empty_state_shares": {"O": 0.11, "Si": 0.0, "Hf": 0.0, "Ho": 0.0, "U": 0.88}, "threshold_shift_V": -1.175, "largest_force_left_eV_per_angstrom": 0.249, "dopants": {"Ho": {"effective_coordination_number": 5.52, "oxygen_bond_angstrom": 2.24, "share_of_its_oxygens_on_Si": 0.32, "share_of_its_oxygens_on_Hf": 0.68}, "U": {"effective_coordination_number": 5.35, "oxygen_bond_angstrom": 2.094, "share_of_its_oxygens_on_Si": 0.54, "share_of_its_oxygens_on_Hf": 0.31}}, "Si_O_Si_bridges": 42, "oxygens_on_one_Si": 12, "O_O_bonds": 0}, "structure_from_the_learned_potentials": {"cell_angstrom": [10.5, 10.5, 29.0], "elements": "O O Si O O O O Si O O O Si O O O Si O Si Si O O O O O O O Si O Si Si O O O Si O O Si O Si O Si O O O O Si O O Si O Si O O O O Si O O Si O O Si Si O O Si Si O Si Si O O O O Hf O O O O O O O O O Hf Hf O Hf Hf O O Hf O Hf O O O Hf O Hf Hf O O O O O O Hf Hf O O O Hf Hf O O Hf O Hf O O Hf O O O Hf O O O O Hf Hf O Hf O O O Hf O O O O Hf Hf Ho O O O O O Ho Ho O O O O U O O O O O Ho Ho Ho O U", "tags": "10001001100001100100101100100110101011111001100111110011100001001111001122121112221222121112211211212121222122111212121122221221111222112111212111111111111111111111111", "positions_angstrom": [[6.392, 8.951, 9.82], [10.329, 9.98, 5.358], [3.38, 1.358, 6.061], [6.757, 5.049, 8.254], [0.776, 9.534, 9.841], [6.169, 8.656, 5.557], [4.841, 9.188, 7.74], [3.18, 8.817, 11.436], [7.73, 8.64, 12.817], [3.032, 5.545, 5.132], [8.821, 7.913, 5.433], [7.364, 7.682, 6.101], [7.902, 3.769, 6.286], [8.364, 7.425, 10.426], [3.684, 1.858, 10.323], [0.332, 0.782, 6.176], [10.494, 8.426, 7.466], [4.441, 2.015, 8.936], [10.331, 9.633, 8.555], [9.469, 2.91, 8.282], [9.61, 3.244, 10.916], [4.723, 3.605, 8.882], [4.615, 5.829, 10.096], [5.59, 0.858, 9.041], [10.488, 4.592, 6.577], [1.016, 7.548, 5.167], [10.472, 3.275, 9.526], [3.54, 8.05, 5.795], [9.413, 3.357, 6.721], [8.336, 5.58, 14.149], [8.316, 1.917, 12.832], [0.295, 0.471, 7.779], [10.21, 0.659, 11.754], [10.304, 8.426, 5.836], [5.045, 6.607, 15.687], [1.853, 0.997, 5.74], [0.471, 9.792, 11.39], [7.692, 6.684, 15.207], [2.432, 2.58, 10.982], [7.378, 4.563, 13.324], [9.74, 2.207, 12.165], [9.912, 2.078, 5.854], [6.963, 6.157, 5.797], [6.562, 4.374, 10.83], [0.727, 4.653, 9.039], [3.625, 4.202, 5.898], [1.872, 6.428, 7.298], [2.15, 6.123, 13.452], [7.764, 8.381, 9.218], [3.94, 9.596, 10.257], [5.697, 4.756, 9.494], [2.522, 7.411, 10.89], [3.558, 1.579, 7.668], [3.666, 2.724, 5.209], [1.189, 2.268, 9.948], [5.166, 9.786, 9.206], [3.988, 8.294, 12.72], [4.324, 0.111, 5.594], [2.386, 6.914, 5.814], [5.187, 4.408, 6.266], [7.48, 7.823, 7.7], [8.739, 7.71, 12.012], [4.714, 9.126, 6.138], [2.556, 3.998, 7.122], [10.207, 8.492, 12.012], [1.713, 2.037, 13.813], [6.165, 4.892, 12.34], [1.919, 9.648, 12.115], [6.7, 4.818, 6.643], [1.29, 4.928, 7.534], [9.115, 6.397, 12.94], [8.803, 9.631, 9.072], [6.368, 5.841, 23.803], [1.118, 8.595, 22.043], [9.024, 8.21, 16.16], [1.11, 5.867, 21.851], [7.347, 9.361, 15.578], [5.272, 7.162, 18.238], [8.562, 2.229, 17.992], [4.622, 8.597, 22.031], [4.621, 0.622, 21.846], [6.369, 0.591, 23.799], [2.918, 4.529, 20.207], [2.866, 5.842, 23.797], [9.871, 9.715, 22.34], [8.117, 1.878, 23.436], [3.585, 2.084, 19.348], [8.117, 7.127, 23.433], [4.331, 8.253, 19.591], [4.918, 4.607, 17.813], [3.007, 9.818, 20.266], [4.618, 1.88, 23.43], [4.617, 3.346, 22.04], [4.995, 0.72, 19.654], [6.213, 2.276, 19.667], [9.868, 8.28, 23.868], [10.483, 6.937, 15.569], [5.881, 0.206, 16.539], [6.366, 8.282, 23.855], [4.676, 3.823, 19.598], [4.618, 7.132, 23.424], [0.603, 3.186, 17.14], [6.366, 3.032, 23.864], [6.425, 4.261, 15.783], [1.114, 3.343, 22.04], [9.865, 5.838, 23.803], [8.124, 8.592, 22.043], [8.052, 9.238, 19.048], [9.863, 4.462, 22.333], [9.865, 3.03, 23.861], [6.191, 9.368, 20.232], [9.764, 4.21, 20.148], [7.994, 3.541, 19.525], [2.865, 4.463, 22.333], [9.83, 9.524, 20.136], [2.872, 8.281, 23.854], [3.438, 6.958, 16.92], [9.872, 0.589, 23.812], [10.263, 1.311, 17.298], [1.344, 0.023, 17.766], [2.866, 3.031, 23.86], [2.871, 9.714, 22.329], [8.124, 0.616, 21.855], [4.619, 5.867, 21.848], [0.297, 1.639, 19.394], [1.116, 1.878, 23.432], [2.873, 0.59, 23.797], [2.759, 7.504, 18.748], [2.416, 8.264, 15.83], [4.397, 1.605, 16.513], [8.047, 3.166, 16.206], [6.368, 4.463, 22.334], [8.115, 3.338, 22.04], [1.115, 7.129, 23.432], [9.39, 1.606, 15.5], [9.326, 9.772, 17.497], [8.116, 5.866, 21.851], [1.09, 10.394, 19.737], [6.936, 1.6, 15.552], [6.438, 4.659, 20.229], [1.114, 0.62, 21.851], [2.615, 5.23, 16.551], [6.375, 9.715, 22.329], [6.484, 5.971, 17.064], [4.302, 3.697, 15.837], [4.739, 9.508, 15.478], [6.384, 0.096, 13.477], [2.471, 4.185, 11.201], [2.416, 1.798, 12.387], [7.914, 7.592, 17.86], [1.151, 8.108, 14.115], [5.792, 8.181, 14.04], [4.43, 9.86, 18.194], [1.642, 0.686, 14.671], [5.796, 6.464, 12.482], [7.892, 4.635, 17.826], [8.128, 0.241, 14.107], [9.182, 4.518, 15.05], [6.89, 0.131, 18.262], [4.694, 4.29, 12.783], [0.277, 2.738, 13.312], [2.412, 3.227, 14.658], [1.167, 3.609, 19.326], [0.892, 4.679, 15.411], [2.896, 10.411, 16.259], [9.782, 9.432, 14.653], [3.469, 5.883, 11.92]]}, "structure_after_r2SCAN": {"cell_angstrom": [10.5, 10.5, 29.0], "elements": "O O Si O O O O Si O O O Si O O O Si O Si Si O O O O O O O Si O Si Si O O O Si O O Si O Si O Si O O O O Si O O Si O Si O O O O Si O O Si O O Si Si O O Si Si O Si Si O O O O Hf O O O O O O O O O Hf Hf O Hf Hf O O Hf O Hf O O O Hf O Hf Hf O O O O O O Hf Hf O O O Hf Hf O O Hf O Hf O O Hf O O O Hf O O O O Hf Hf O Hf O O O Hf O O O O Hf Hf Ho O O O O O Ho Ho O O O O U O O O O O Ho Ho Ho O U", "tags": "10001001100001100100101100100110101011111001100111110011100001001111001122121112221222121112211211212121222122111212121122221221111222112111212111111111111111111111111", "positions_angstrom": [[6.394, 8.969, 9.808], [10.329, 9.98, 5.358], [3.38, 1.358, 6.061], [6.757, 5.049, 8.254], [0.829, 9.606, 9.802], [6.169, 8.656, 5.557], [4.841, 9.188, 7.74], [3.143, 8.853, 11.326], [7.664, 8.557, 12.647], [3.032, 5.545, 5.132], [8.821, 7.913, 5.433], [7.364, 7.682, 6.101], [7.902, 3.769, 6.286], [8.358, 7.34, 10.339], [3.666, 1.838, 10.336], [0.332, 0.782, 6.176], [10.494, 8.426, 7.466], [4.431, 2.019, 8.948], [10.331, 9.633, 8.555], [9.469, 2.91, 8.282], [9.513, 3.304, 10.817], [4.723, 3.605, 8.882], [4.626, 5.899, 9.972], [5.604, 0.885, 9.03], [10.488, 4.592, 6.577], [1.016, 7.548, 5.167], [10.462, 3.315, 9.51], [3.54, 8.05, 5.795], [9.413, 3.357, 6.721], [8.439, 5.613, 14.038], [8.152, 1.92, 12.616], [0.295, 0.471, 7.779], [10.158, 0.703, 11.681], [10.304, 8.426, 5.836], [5.054, 6.543, 15.356], [1.853, 0.997, 5.74], [0.475, 9.87, 11.339], [7.69, 6.706, 15.014], [2.434, 2.589, 11.001], [7.546, 4.657, 13.095], [9.605, 2.246, 12.041], [9.912, 2.078, 5.854], [6.963, 6.157, 5.797], [6.427, 4.272, 10.83], [0.727, 4.684, 9.037], [3.625, 4.202, 5.898], [1.872, 6.428, 7.298], [2.214, 6.173, 13.207], [7.755, 8.37, 9.206], [3.899, 9.662, 10.17], [5.689, 4.75, 9.474], [2.483, 7.462, 10.763], [3.558, 1.579, 7.668], [3.666, 2.724, 5.209], [1.175, 2.33, 9.976], [5.176, 9.815, 9.186], [4.075, 8.251, 12.482], [4.324, 0.111, 5.594], [2.386, 6.914, 5.814], [5.187, 4.408, 6.266], [7.48, 7.823, 7.7], [8.757, 7.701, 11.897], [4.714, 9.126, 6.138], [2.556, 3.998, 7.122], [10.172, 8.553, 11.848], [1.517, 2.262, 13.769], [6.141, 4.768, 12.37], [1.911, 9.664, 12.095], [6.7, 4.818, 6.643], [1.29, 4.928, 7.534], [9.304, 6.48, 12.893], [8.814, 9.611, 9.098], [6.297, 5.909, 23.476], [1.047, 8.663, 21.716], [8.957, 8.247, 16.03], [1.039, 5.935, 21.524], [7.256, 9.366, 15.382], [5.158, 7.222, 17.899], [8.579, 2.251, 17.707], [4.551, 8.665, 21.704], [4.55, 0.69, 21.519], [6.297, 0.659, 23.472], [2.846, 4.584, 19.879], [2.795, 5.91, 23.47], [9.8, 9.783, 22.013], [8.045, 1.946, 23.108], [3.49, 2.151, 19.028], [8.046, 7.195, 23.106], [4.236, 8.304, 19.267], [4.917, 4.554, 17.472], [2.973, 9.889, 19.946], [4.547, 1.948, 23.102], [4.546, 3.414, 21.713], [4.892, 0.8, 19.379], [6.135, 2.323, 19.398], [9.797, 8.348, 23.54], [10.405, 6.918, 15.528], [5.732, 0.169, 16.307], [6.295, 8.35, 23.528], [4.606, 3.882, 19.288], [4.547, 7.2, 23.097], [0.623, 3.198, 17.031], [6.295, 3.1, 23.537], [6.429, 4.267, 15.47], [1.043, 3.411, 21.713], [9.794, 5.906, 23.476], [8.053, 8.66, 21.715], [7.943, 9.318, 18.828], [9.792, 4.53, 22.006], [9.794, 3.098, 23.533], [6.069, 9.409, 19.898], [9.722, 4.167, 19.843], [7.938, 3.543, 19.245], [2.793, 4.531, 22.006], [9.74, 9.49, 19.849], [2.8, 8.35, 23.527], [3.459, 7.232, 16.465], [9.8, 0.658, 23.485], [10.312, 1.294, 16.963], [1.306, -0.068, 17.42], [2.794, 3.099, 23.533], [2.8, 9.782, 22.002], [8.052, 0.684, 21.528], [4.548, 5.935, 21.52], [0.256, 1.482, 19.049], [1.045, 1.946, 23.105], [2.801, 0.658, 23.47], [2.654, 7.786, 18.27], [2.262, 8.387, 15.336], [4.294, 1.61, 16.014], [7.989, 3.168, 15.973], [6.297, 4.531, 22.007], [8.043, 3.407, 21.713], [1.044, 7.197, 23.104], [9.262, 1.573, 15.188], [9.262, 9.833, 17.27], [8.044, 5.934, 21.524], [1.03, 10.233, 19.375], [6.849, 1.576, 15.321], [6.378, 4.721, 19.886], [1.042, 0.688, 21.524], [2.714, 5.45, 16.269], [6.303, 9.783, 22.002], [6.399, 5.94, 16.839], [4.281, 3.811, 15.411], [4.643, 9.27, 15.38], [6.279, 0.009, 13.303], [2.609, 4.192, 11.166], [2.323, 1.842, 12.426], [7.8, 7.667, 17.67], [0.854, 7.929, 13.879], [5.815, 8.108, 13.89], [4.339, 9.998, 17.86], [1.343, 1.058, 14.814], [5.711, 6.348, 12.374], [7.848, 4.648, 17.545], [8.002, 0.283, 13.962], [9.231, 4.522, 14.933], [6.81, 0.212, 17.965], [4.762, 4.17, 12.986], [0.12, 2.845, 13.142], [2.22, 3.508, 14.491], [1.139, 3.433, 19.218], [0.855, 4.789, 15.603], [2.8, 10.448, 15.922], [9.698, 9.363, 14.454], [3.522, 5.96, 11.787]]}, "notes_on_the_results": {"known_limit": "Where our DFT code holds a lanthanide's 4f shell in the core, it uses pslibrary's PAW files with an added f projector. That projector was set by agreement with VASP, so a repeat in VASP isn't wholly independent. "}, "run_times": ["melt and quench of 2 cells with the learned potential PET-MAD, 64 runs (167 atoms): 2,405 to 5,706 s each on 4 vCPUs (AMD EPYC, Intel Xeon).", "r²SCAN relaxation in our DFT code, 128 runs (167 atoms): 357 to 2,439 s each on 16 vCPUs (AMD EPYC, Intel Xeon).", "HSE06 single point in our DFT code, 4 runs (167 atoms): 671 to 1,507 s each on 16 vCPUs (AMD EPYC, Intel Xeon)."]}